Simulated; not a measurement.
{"formula": "K2NiRh3F12", "space_group": "R-3m", "property": "magnetic ground state among collinear orders", "method": {"name": "r²SCAN+U (U = 2.4 eV on Ni)", "program": "dft", "known_error": "On oxides and halides with a U in our tests, it told rightly whether a magnet has a net moment or is an antiferromagnet in 158 of 184, missed measured ordered moments by 0.3 μB on average, and gave an order to 10 of 11 that really have none. Its competing phases and elements may have used any of our builds. Put on one zero, their energies agreed within 0.13 meV per atom in nine of ten, but about one magnetic run in fifty ended in another state."}, "notes": ["The moments are spins alone, and a site's is that within a sphere whose radius is about 0.4 of its atom's shortest bond.", "A label such as F1 counts that element's sites, in the structure's order."], "caution": "Some of these results are doubtful; see the notes after them.", "values": {"magnetic_order": "ferromagnetic", "kind_of_order_is_decided_in_this_method": true, "net_moment_μB_per_formula_unit": 1.0, "magnetisation_T": 0.041, "site_moments_μB": {"Ni": 1.74, "Rh": -0.24, "F1": 0.03}, "spin_polarisation_at_fermi_level_percent": -100, "whole_band_gap_of_the_insulating_spin_eV": 1.79, "list_of_orders": [{"order": "parallel spins with the moments on Rh reversed", "energy_meV_per_magnetic_atom": -3.4}, {"order": "parallel spins", "energy_meV_per_magnetic_atom": 0}, {"order": "spins opposed in all of the Ni–Ni pairs at 7.31 Å", "energy_meV_per_magnetic_atom": 0.9}, {"order": "spins opposed in 1/3 of the Ni–Ni pairs at 7.31 Å", "energy_meV_per_magnetic_atom": 59}]}, "structure": {"cell": {"a": 7.422, "c": 17.764}, "sites": [["K", "6c", 0, 0, 0.3363], ["Ni", "3a", 0, 0, 0], ["Rh", "9d", 0.5, 0, 0.5], ["F", "18h", 0.1323, 0.8677, 0.9423], ["F", "18h", 0.1309, 0.8691, 0.1986]], "relaxed_in": "r²SCAN+U (U = 2.4 eV on Ni)", "starting_structure": "a calculated one from the Alexandria database"}, "ground_state": {"method": "r²SCAN+U", "program": "dft", "energy_above_hull_meV_per_atom": 60}, "notes_on_the_results": {"notes": ["By their coarse meshes of k-points, the list's energies can be several meV off.", "The polarisation is averaged over about 0.1 eV, and is negative since it favours the minority spin.", "This is the lowest state found from 14 collinear starts. The list's distances and energies, per Ni, are from rougher runs with fewer k-points, on the structure relaxed from parallel spins. With the full k-points, and relaxed only where that promised a gain, the best other state lies 4.9 meV per Ni higher. The list leaves out further states, from +88 up.", "The electrons with a U may settle in several states, and this is the lowest that a search found in this cell.", "The ground state's Fermi level lies about 0.1 eV above a gap of about 1.0 eV, with 1 electron between them for every 18 atoms. It is a half-metal, with its gap in the majority spin.", "The crystal comes out as a metal with its U, which suits insulators: a U favours moments, and an order of charges or orbitals that would open a gap can be missed."]}}